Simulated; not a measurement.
{"formula": "Mg3MoN4", "space_group": "Pmn2_1", "property": "point defect", "of": {"defect": "Al on Mg's site", "site": ["Mg", "4b", 0.2476, 0.3309, 0.4993]}, "method": {"name": "r²SCAN supercell at one k-point, searched from several starting structures in PBEsol, corrected for its size, and set against HSE06's band edges", "program": "VASP 6.6.1, with our DFT code for the band edges and the permittivity, and pydefect 0.10.1 for the correction", "known_error": "Twenty donors' levels were 0.15 eV from measured ones on average, but the seven deeper than 0.1 eV were 0.4 off and the worst 1.4; formation energies were 0.5 eV off for Schottky and Frenkel pairs, nearly all in halides, and a like calculation of neutral oxygen vacancies was 0.8 eV off."}, "notes": ["Charges from +1 to −1 were calculated, in a supercell of 64 atoms whose images lie 10.3 Å apart. There, at one mean-value k-point, away from Γ, VASP relaxed twelve defect structures with PBEsol, and then, with r²SCAN, the best at each charge that the defect held. A relaxation stops, often at its first step in the second functional, once it is predicted to gain under 4 meV more in the first or 8 meV in the second, and that gain is counted. One that runs out of steps may have up to 50 meV left. The size correction (after Kumagai and Oba) uses a static permittivity of 8.6 to 10.8 by axis. Of two sites it is on the one that is lowest at a charge of +1, by 0.13 eV in PBEsol. Its other charges were started only there, and on another site its levels may differ.", "The remaining notes are on the crystal's structure and ground state.", "The gap in r²SCAN is typically 20 to 30% too narrow, by our tests."], "caution": "Some of these results are doubtful; see the notes after them.", "values": {"host_band_gap_eV": 4.25, "stable_charges": [1, 0], "further_charges_may_be_stable": true, "transition_levels": [{"charges": "+1/0", "above_valence_band_eV": 3.31, "below_conduction_band_eV": 0.94, "kind": "electron localised at the defect"}], "formation_energy_with_fermi_level_at_valence_band_top_eV": {"+1": -1.65, "0": 1.66}, "formation_energy_with_fermi_level_in_mid_gap_eV": 0.47, "growth_for_these_energies": {"chemical_potentials_from_elements_at_0_K_eV": {"Al": -2.27, "Mg": -0.87}, "in_equilibrium_with": ["solid Mg₃N₂ from the Materials Project", "solid MgMoN₂ from the Materials Project", "solid AlN from the Materials Project"]}, "unpaired_electrons": {"+1": 0, "0": 1}, "capture_of_a_carrier": {"charge_before": 0, "captures": "hole", "zero_phonon_line_eV": 3.31, "relaxation_energy_eV": 0.63, "mean_phonon_energy_meV": 88, "huang_rhys_factor": 7.1, "classical_barrier_to_nonradiative_capture_eV": 2.88, "emission_peak_if_radiative_eV": 2.69, "emission_width_at_300_K_eV": 0.57}}, "structure": {"cell": {"a": 6.726, "b": 5.816, "c": 5.229}, "sites": [["Mg", "2a", 0, 0.1612, 0], ["Mg", "4b", 0.2476, 0.3309, 0.4993], ["Mo", "2a", 0, 0.8293, 0.4906], ["N", "2a", 0, 0.1351, 0.5969], ["N", "2a", 0, 0.8266, 0.1381], ["N", "4b", 0.2305, 0.6774, 0.5976]], "relaxed_in": "r²SCAN", "starting_structure": "a calculated one from the Materials Project"}, "ground_state": {"method": "r²SCAN", "program": "our DFT code", "energy_above_hull_meV_per_atom": 0, "magnetic_order": "none"}, "notes_on_the_results": {"notes": ["Aligned by the mean electrostatic potential, HSE06's valence-band top lies 0.54 eV below r²SCAN's, and its conduction-band bottom 0.25 eV above r²SCAN's, whose gap is 3.46 eV with the supercell's settings. Unless it is said below, a deep level stays put while those edges move, so its depth changes by that edge's shift.", "At the level (+1/0) the electron is localised on a single Mo (one with 4 N neighbours). Its energy is taken from the orbital that it fills, in the distorted cell with that orbital empty, since r²SCAN would spread it out, and moves with the conduction-band bottom from r²SCAN to HSE06. It isn't known whether the defect can turn negative, since no starting structure put a second electron into the first one's distortion.", "At a charge of +1, it has 4 N at 1.91 Å, where Mg had 4 N at 2.06 to 2.11 Å. At a charge of 0 the defect has the localised electron. 69% of its orbital is on one Mo, with 7% on one N nearby. The Mo's 4 bonds to N, of 1.84 to 1.89 Å, lengthen by between 0.02 and 0.08 Å.", "By these energies the crystal can't form from N₂ at 1000 K and 1 bar (−1.03 eV for N), so the growth that needs the least of that gas is taken, whether or not it is the best.", "At a charge of 0 the defect can capture a hole from the valence-band top, which frees 3.31 eV. The atoms then move, by 1.1 amu^½ Å in mass-weighted distance, and give 0.63 eV to phonons, so the emission peaks at 2.69 eV. Of that relaxation, 0.23 eV is the correction for the cell's size, mostly for the ions' polarisation beyond it. The motion and its forces are only those within the cell. By the forces that set off that motion, the phonons' mean energy is 88 meV, and so the Huang–Rhys factor is 7.1. That makes the band 0.55 eV wide at half its height in the cold, and 0.57 eV at 300 K. The two states' parabolas cross 2.9 eV up, which is the classical barrier to capture without light. Any error in HSE06's gap passes into these energies. Stiff modes rule the phonons' mean energy, so the Huang–Rhys factor is a lower bound. In our tests in GaN, this method's emission peaks were 0.15 to 0.9 eV too low.", "At a charge of −1 the extra electrons spread widely from each of the search's usual starting structures that settled in PBEsol, whose conduction band lies too low. So four distorted starting structures were relaxed again at a k-point where that band lies 0.12 eV higher. None gave a settled structure with those electrons localised in the gap. A DX centre isn't ruled out.", "By this method an electron also traps itself in the perfect crystal, by 0.30 eV, so no more than the rest of its depth binds it to the defect.", "With the Fermi level less than 1.65 eV above the valence-band top its energy is below zero, so it would form until it had pushed the Fermi level back.", "Only the nearest neighbours are listed, so longer bonds may be left out. HSE06 often makes so wide a gap too narrow, by a few tenths of an eV or, in the widest, by over 2 eV, so levels may lie further from one edge or both than is given, and one just inside the true gap may be missed. The edges' error also passes into the formation energies of charged states, and of those with a shallow or localised carrier.", "The remaining notes are on the crystal's structure and ground state.", "Learned potentials relaxed some other structures of this formula and put them higher, and DFT didn't calculate them, so one may still be lower."]}, "run_times": {"this_property": ["Our DFT code, r²SCAN single point (16 atoms, 48 k-points): 7 s on 4 vCPUs (AMD EPYC 9R45).", "Our DFT code, HSE06 single point with band energies (16 atoms, 36 k-points, bands at 6 k-points): 66 s on 16 vCPUs (AMD EPYC).", "Our DFT code, r²SCAN single point with band energies (16 atoms, 108 k-points, bands at 4 k-points): 15 s on 4 vCPUs (AMD EPYC).", "Our DFT code, r²SCAN DFPT Γ-point phonons, permittivity and Born charges with their ground state (16 atoms, 48 k-points, further k-points of its own for the field's response): 91 s on 4 vCPUs (Intel Xeon 6975P-C).", "pydefect, finite-size charge corrections, 20 runs: 2 to 3 s each on 4 vCPUs (AMD EPYC), summing to 41 s.", "Its runs, timed or not, include those on the perfect crystal, and any on an element, but not those behind its hull of competing phases."]}}